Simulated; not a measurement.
{"fragment": "Al(CH3)3", "formula": "AlC3H9", "covered_by": "Br*, 9 in the cell, or 7.7 a nm²", "face": "Al₃Sc(111)", "about": "Part of a network of reactions for the thermal atomic layer deposition of Al3Sc on itself. The slab was cut from the crystal at rev-vdW-DF2's lattice (a = 4.094 Å), and is 7.3 Å thick, with its lowest 50% of atoms held and Al and Sc outermost. In rev-vdW-DF2 it had the lowest surface energy of 9 endings of 5 low-index faces that aren't polar, each in its smallest cell, at chemical potentials midway between those of the film's equilibria with its two neighbouring solids. In rev-vdW-DF2's tests of this slab with Cl, CO and an adatom, a finer k-mesh than the energies' moved an energy of adsorption by up to 0.03 eV (2.3%), a wider cell (where the site was the same) by 0.04 eV (2.8%), and more held layers by 0.11 eV (7.6%), where the percentages are of those energies' mean size.", "method": "Plane-wave PAW DFT in our DFT code. rev-vdW-DF2 made the structures and vibrations, from starts that learned potentials proposed, and r²SCAN+rVV10, optB88-vdW and RPBE are single points on those structures. optB88-vdW is close kin to rev-vdW-DF2, so their agreement shows little. RPBE has no dispersion, so it binds large fragments too weakly, to the slab and to each other. A star marks what is adsorbed. Energies are electronic, with no zero-point energy unless they say so. PET-MAD ran with D3 dispersion. The slab is Al48Sc16, with its lowest 32 atoms held, in a cell of 1.16 nm² by 27.5 Å, with a dipole correction. Its k-mesh is 2×2 shifted for structures and 3×3 shifted for energies, which are extrapolated from a Gaussian smearing of 0.2 eV. Each energy had a search for lower electronic states. rev-vdW-DF2's also tested for a magnet, and the other methods have spin only where it found one. In a bond or a structure the slab's atoms are marked (s) and the layer's (l), and z is from the slab's highest atom under the layer alone. Atoms count as bonded within 1.22 times the sum of their covalent radii plus 0.1 Å, and hollows of different stacking aren't told apart. Wavenumbers are with the slab held still, so by the reduced mass the stretch of a bond to one of its atoms is too low, by up to about half where that atom is much the lighter. The layer is held still too, so the stretch of a heavy atom's bond to one of its light atoms can be several times too low. The layer's copies are spectators, and whatever the equation names is added to them. Every structure has that same count, which stay whole on the slab but are arranged anew, and its energy is taken against the layer alone, as its own search arranged it, which needn't be the lowest way. What is added can squeeze the spectators into the rest of a small cell, which can cost more than on a wide face at this coverage. Only a metal atom that is added, bare or in a complex, may bond to spectators, and not if one of its ligands is their like. Any other bond to one counts as another species, and so as another step. Whether such a layer would form, or last at a process's temperature, isn't tested here.", "the_layer_alone_in_rev-vdW-DF2": {"copies_by_their_bonds": {"Br to 1 Al and 1 Sc": 6, "Br to 2 Al and 1 Sc": 3}}, "known_errors": ["Against 9 binding energies of H, O and small molecules on Ru, Rh and Ir, derived from measurements, the mean absolute error was 0.33 eV (29% of the mean size) in rev-vdW-DF2, 0.49 (43%) in r²SCAN+rVV10, 0.33 (29%) in optB88-vdW and 0.29 (25%) in RPBE. In rev-vdW-DF2, all of them were too strong. RPBE's error is mostly that of NH₃ and two alkanes, which it binds too weakly or not at all. In rev-vdW-DF2, 7 differences between them of over 0.2 eV (0.61 on average) were 25% off, and 100% had the right sign. So rev-vdW-DF2 missed our pass mark (0.2 eV and 25%, with differences under 50% off and 85% right in sign). Trends between faces are barely tested. No measured case had a halogen, a precursor or a large ligand, or was on Mo or a compound.", "In all 26 whole reactions that were checked against tabulated enthalpies (of metal halides, carbonyls and RuO₄), all four methods put the way from the gaseous precursor to the film too far uphill, by a mean 1.6 to 1.9 eV a molecule (47% to 57% of the mean size). Their spread doesn't show this error, and how it's shared among the steps is unknown.", "That check is of clean faces. Among spectators only two values were checked, water's binding among O on Ru and CO's barrier to burning among O on Rh (with 0.44 of a layer, against the measured 0.5), and the mean absolute error was 0.18 eV (20% of the mean size) in rev-vdW-DF2, 0.33 (37%) in r²SCAN+rVV10, 0.18 (21%) in optB88-vdW and 0.27 (30%) in RPBE. These are too few for a pass.", "A lower arrangement may exist. A fragment that is no step's reactant has seldom had such a start.", "Of 161 random states and tops on covered faces, a search twice as long from another seed found one lower by over 0.1 eV for 29 (18%), by 1.12 eV at most, and only a higher one for 25. It found one for 1 of the 2 that had none.", "In 14 random cases with no spin in the narrower cells, VASP's r²SCAN+rVV10 gave the saddles' heights over their two ends within 0.008 eV of this program's on average (1.0% of their mean size), and 0.04 eV at worst."], "search": "The learned potential PET-MAD relaxed 56 starts, and then 32 changes to the lowest. The starts brought the free molecule down onto the layer or into a hole in it, or took its poses from the clean face, so a lower form may lie behind a barrier. Some were set aside, as one of the slab's atoms left its site (1 start). Another learned potential relaxed the lowest again. DFT relaxed 5 of the proposed structures.", "reaction": "Al(CH3)3(g) → Al(CH3)3*", "its_energy_eV": {"covered": {"rev-vdW-DF2": -0.46, "r²SCAN+rVV10": -0.5, "optB88-vdW": -0.61, "RPBE": 0.21, "range": "0.82 eV, 184% of their mean size (0.15 eV without RPBE)", "signs": "differ, but only by RPBE's"}, "clean": {"rev-vdW-DF2": -1.07, "r²SCAN+rVV10": -1.15, "optB88-vdW": -1.11, "RPBE": -0.2}}, "rise_from_the_clean_face_eV": {"rev-vdW-DF2": 0.61, "r²SCAN+rVV10": 0.66, "optB88-vdW": 0.5, "RPBE": 0.41, "range": "0.25 eV, 46% of their mean size (0.16 eV without RPBE)", "signs": "agree"}, "in_rev-vdW-DF2": {"bonded": "it lies clear of the slab; Al to a spectator's Br", "bonded_on_the_clean_face": "Al to 2 Al and 1 Sc; C to 1 Sc; H to 1 Sc", "bonds_to_the_slab_Å": "none, and the nearest contact is 4.30 Å", "own_bonds_Å": {"Al1–C2": 1.97, "Al1–C6": 1.97, "Al1–C10": 1.97}, "bader_charge_e": -0.01, "bader_charges_e": {"Al1": 2.25, "C2": -0.71, "C6": -0.71, "C10": -0.72}, "work_function_eV": {"the_layer_alone": 4.85, "with_it": 5.05}, "wavenumbers_cm-1": "28 32 45 61 66 85 92 98 101 162 169 177 503 546 557 566 622 627 684 725 727 1176 1176 1179 1394 1397 1397 1401 1403 1408 2918 2918 2921 2980 2980 2981 2998 3000 3001", "to_the_nearest_spectators_Å": ["Al1–Br(l) 2.98", "H12–Br(l) 3.02", "H8–Br(l) 3.22"], "structure_Å": "Al1 0.00 0.00 4.97; C2 -1.96 -0.10 5.12; H3 -2.28 0.23 6.13; H4 -2.48 0.57 4.41; H5 -2.35 -1.12 4.98; C6 1.09 -1.61 5.33; H7 1.19 -1.76 6.42; H8 2.11 -1.54 4.92; H9 0.63 -2.52 4.92; C10 0.89 1.75 4.83; H11 1.56 1.92 5.69; H12 1.54 1.80 3.93; H13 0.19 2.60 4.78; Br(l) 0.01 -0.69 2.08; Br(l) 3.68 2.88 2.10; Br(l) 3.47 -0.73 2.11"}, "notes": ["Al(CH3)3* is bound differently on the clean face (Al to 2 Al and 1 Sc; C to 1 Sc; H to 1 Sc), so the two faces' values are of unlike states."], "run_times": ["a search for a fragment's layers with the learned potential PET-MAD (80 atoms): 1,519 s on 16 vCPUs (AMD EPYC).", "anneals by molecular dynamics, and relaxations with a learned potential, and not DFT (73 atoms): 122 s on one shared H100.", "relaxations with a learned potential, and not DFT, 2 runs (73 to 86 atoms): 1 to 2 s each on one shared H100.", "rev-vdW-DF2 relaxation of a slab in our DFT code, 9 runs (73 to 86 atoms): 44 to 475 s each on 16 vCPUs (AMD EPYC, Intel Xeon).", "rev-vdW-DF2 single point on a slab in our DFT code, with a search for lower electronic states, 4 runs (73 to 86 atoms): 17 to 186 s each on 16 vCPUs (AMD EPYC).", "a search for a fragment's poses with the learned potential PET-MAD (77 atoms): 816 s on 16 vCPUs (AMD EPYC).", "a search for a fragment's poses among spectators with the learned potential PET-MAD (86 atoms): 912 s on 16 vCPUs (Intel Xeon).", "r²SCAN+rVV10 single point on a slab in our DFT code, with a search for lower electronic states, 2 runs (73 to 86 atoms): 118 to 140 s each on 16 vCPUs (AMD EPYC, Intel Xeon).", "optB88-vdW single point on a slab in our DFT code, with a search for lower electronic states, 2 runs (73 to 86 atoms): 30 to 41 s each on 16 vCPUs (AMD EPYC).", "RPBE single point on a slab in our DFT code, with a search for lower electronic states, 2 runs (73 to 86 atoms): 20 to 46 s each on 16 vCPUs (AMD EPYC, Intel Xeon).", "rev-vdW-DF2 force constants of an adsorbate by finite differences in our DFT code, 3 runs (86 atoms): 404 to 486 s each on 16 vCPUs (Intel Xeon)."]}